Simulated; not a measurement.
{"formula": "RuSi", "space_group": "P2_13", "property": "a dopant's or impurity's charge states, levels and formation energy", "of": {"defect": "interstitial Ti"}, "series": ["Guests between the atoms in RuSi (P2_13)", "Ti between the atoms in different crystals"], "results": {"r²SCAN": {"method": {"name": "r²SCAN supercell at one k-point, searched from several starting structures in PBEsol, with more supplied afterwards, corrected for its size, and set against HSE06's band edges, with the energies of the states that are stable or nearly so from a larger supercell of 160 atoms at four k-points", "program": "VASP 6.6.1 for the supercells and the alignment of the band edges, and our DFT code for the host's permittivities, gap in HSE06 and competing phases, with our own scripts for the search, the relaxations and the size correction", "known_error": "As it's run here, against 10 measured levels of interstitials (all in Si or Ge), this method was 0.08 eV off on average, or 7% of the gap (18% at worst), where guessing mid-gap is 27% off. Any that it didn't find in the gap (2) count as at its edge. That passed our mark. For impurities of all sorts it missed our pass mark in Ge, since it lacked over a fifth of the levels and it often mistook the change from one guest to another: 29 levels were 24% of the gap off on average, and mostly too high. The tests of the method as it's run here weren't blind: the calculation, and our rules for which values count, were refined after results on those cases had been seen, though nothing was fitted to them. Formation energies were checked only for 8 interstitial 3d metals in Si, and were 0.43 eV (16%) from measured ones on average, and mostly too low.", "formation_energies": "They are VASP's, all lowered by 0.15 eV, which is our DFT code's difference from it on single points at a charge of +2, each with its own elements. That is because VASP's PAW files here are lighter."}, "values": {"host_band_gap_in_HSE06_eV": 0.74, "stable_charges": [4, 2], "further_charges_may_be_stable": true, "transition_levels": [{"charges": "+4/+2", "above_valence_band_eV": 0.24, "below_conduction_band_eV": 0.5}], "formation_energy_with_fermi_level_at_valence_band_top_eV": {"+4": 4.75, "+3": 5.01, "+2": 5.23}, "formation_energy_with_fermi_level_in_mid_gap_eV": 5.97, "growth_for_these_energies": {"favours_the_defect": "most", "chemical_potentials_from_elements_at_0_K_eV": {"Ti": -1.73}, "in_equilibrium_with": ["solid Ru₂Si₃ from the Materials Project", "solid Ru₂TiSi from the Materials Project"]}}, "bader_charges": {"method": "Bader's partition of r²SCAN's density in our DFT code, on VASP's structures and spins, in units of e. They are usually much smaller than formal charges.", "doubt": "For this defect, or for many in silicon, our DFT code warned of the partition, or left some electrons in basins without a nucleus. So all these charges may be far off.", "by_the_cell's_charge": {"+4": {"guest": 1.5, "nearest_neighbours": [{"element": "Ru", "count": 7, "mean_charge": -0.75, "in_the_perfect_crystal": -0.77}, {"element": "Si", "count": 6, "mean_charge": 0.76, "in_the_perfect_crystal": 0.77}]}, "+2": {"guest": 1.43, "nearest_neighbours": [{"element": "Ru", "count": 7, "mean_charge": -0.72, "in_the_perfect_crystal": -0.77}, {"element": "Si", "count": 5, "mean_charge": 0.7, "in_the_perfect_crystal": 0.77}]}}}, "second_code": {"method": "Our DFT code repeated the stable states in r²SCAN as single points on VASP's structures and spins, with its own PAW files and its own energies of the elements. It then searched each for a lower electronic state, with the spin free and the atoms held. The structures, the band edges, any change in a larger supercell and any hydrogen-like estimate are taken from the first calculation, so those aren't checked.", "levels_above_valence_band": {"(+4/+2)": {"VASP_eV": 0.24, "dft_eV": 0.25, "difference_as_percent_of_the_gap": 1.9}}, "formation_energy_from_the_elements_in_mid_gap": {"VASP_eV": 4.38, "dft_eV": 4.24, "difference_as_percent": -3.3}, "search_by_charge": {"+4": "It found no state more than 0.05 eV lower.", "+2": "It found no state more than 0.05 eV lower."}}}, "HSE06": {"method": {"name": "HSE06 supercell at one k-point, with the atoms relaxed from where r²SCAN left them after a search in PBEsol, and from the structures that were supplied afterwards, and corrected for its size, with r²SCAN's changes of energy in a larger supercell of 160 atoms at four k-points", "program": "Our DFT code, after the semilocal runs in VASP 6.6.1, with our own scripts for the search, the relaxations and the size correction", "known_error": "As it's run here, against 9 measured levels of interstitials (all in Si or Ge), this method was 0.13 eV off on average, or 12% of the gap (28% at worst), where guessing mid-gap is 26% off. Any that it didn't find in the gap (2) count as at its edge. That missed our pass mark, since it lacked over a fifth of the levels. It gave no value for 1 more. For impurities of all sorts it missed our pass mark in Ge, since it lacked over a fifth of the levels and it often mistook the change from one guest to another: 30 levels were 24% of the gap off on average, and mostly too high. The tests of the method as it's run here weren't blind: the calculation, and our rules for which values count, were refined after results on those cases had been seen, though nothing was fitted to them."}, "values": {"host_band_gap_eV": 0.74, "stable_charges": null, "transition_levels": [{"charges": "+4/+3", "above_valence_band_eV": 0.16, "below_conduction_band_eV": 0.58}, {"charges": "+3/+2", "above_valence_band_eV": 0.34, "below_conduction_band_eV": 0.4}, {"charges": "+2/+1", "above_valence_band_eV": null, "below_conduction_band_eV": null}, {"charges": "+1/0", "above_valence_band_eV": null, "below_conduction_band_eV": null}], "capture_of_a_carrier": {"charge_before": 3, "captures": "electron", "zero_phonon_line_eV": 0.4, "relaxation_energy_eV": null, "mean_phonon_energy_meV": null, "huang_rhys_factor": null, "classical_barrier_to_nonradiative_capture_eV": null, "emission_peak_if_radiative_eV": null, "emission_width_at_300_K_eV": null}}}, "DD-RSH-CAM": {"method": {"name": "DD-RSH-CAM supercell at one k-point, with the atoms relaxed from where r²SCAN left them after a search in PBEsol, and also from where the other hybrid did, and from the structures that were supplied afterwards, and corrected for its size, with r²SCAN's changes of energy in a larger supercell of 160 atoms at four k-points", "program": "Our DFT code, after the semilocal runs in VASP 6.6.1, with our own scripts for the search, the relaxations and the size correction", "known_error": "As it's run here, against 9 measured levels of interstitials (all in Si or Ge), this method was 0.23 eV off on average, or 20% of the gap (54% at worst), and mostly too high, where guessing mid-gap is 26% off. Any that it didn't find in the gap (2) count as at its edge. That missed our pass mark, since it lacked over a fifth of the levels. It gave no value for 1 more. For impurities of all sorts it missed our pass mark in Ge, since it lacked over a fifth of the levels and it often mistook the change from one guest to another: 30 levels were 23% of the gap off on average, and mostly too high. The tests of the method as it's run here weren't blind: the calculation, and our rules for which values count, were refined after results on those cases had been seen, though nothing was fitted to them."}, "values": {"host_band_gap_eV": 0.47, "stable_charges": null, "transition_levels": [{"charges": "+4/+3", "above_valence_band_eV": 0.01, "below_conduction_band_eV": 0.46}, {"charges": "+3/+2", "above_valence_band_eV": 0.1, "below_conduction_band_eV": 0.36}, {"charges": "+2/+1", "above_valence_band_eV": null, "below_conduction_band_eV": null}, {"charges": "+1/0", "above_valence_band_eV": null, "below_conduction_band_eV": null}]}}}, "formation_energy_from_the_elements_in_mid_gap": {"about": "The guest comes from its element at 0 K, and any atom that it replaces returns to its own, so no compound limits their chemical potentials. The Fermi level is in the middle of HSE06's gap, and each method has its own lowest charge there. The elements have r²SCAN's structures and magnetic orders in each method, but for weak moments and moves worth under 0.05 eV, and any change that r²SCAN found in a larger supercell is added in each. Unless it's noted otherwise, the r²SCAN and rev-vdW-DF2 values are VASP's, shifted by our DFT code's difference from it on single points in r²SCAN. The HSE06 value comes from the same code and supercells as its levels, with no dispersion forces. The rev-vdW-DF2 value comes from single points in VASP on r²SCAN's structures and spins, at each charge within 0.5 eV of the lowest in r²SCAN. HSE06's and rev-vdW-DF2's formation energies haven't been checked against measurements.", "r²SCAN": {"program": "VASP, shifted towards our DFT code", "charge": 2, "energy_eV": 4.24}, "HSE06": {"no_value": "It isn't settled in this method."}, "rev-vdW-DF2": {"program": "VASP, shifted towards our DFT code", "charge": 2, "energy_eV": 4.43}, "agreement": {"on_the_sign": "they agree", "spread_eV": 0.19, "spread_as_percent_of_the_mean_size": 4}}, "explaining_quantities": {"about": "These are for the first supercell, and the charges that came out stable, except those whose energy is only an estimate. Each functional relaxes from the last one's structure, and stops once it's predicted to gain under 8 meV more (16 in r²SCAN, after its first step), so distances may be a few hundredths of an Å off its own minimum, or still the last one's. One k-point can split bonds that should be equal, by as much as 6% for a soft centre in a narrow gap, and so a splitting of that size doesn't show a real distortion. A guest's move off its site may be false too. Orbitals are Kohn–Sham ones at the supercell's one k-point, which misses the band edges, and count from that functional's own valence-band top with no correction for the cell's charge, so they aren't transition levels. The nearest atoms needn't all be bonded.", "host_band_edges_on_r²SCAN's_structure_with_the_mean_potentials_aligned": {"r²SCAN": {"valence_band_top_eV": 0.0, "conduction_band_bottom_eV": 0.29}, "HSE06": {"valence_band_top_eV": -0.31, "conduction_band_bottom_eV": 0.43}}, "host_static_permittivity_in_r²SCAN_principal_values": [49.6, 49.6, 49.6], "r²SCAN": {"moments_and_shares": "within VASP's atomic spheres", "by_charge": {"+4": {"no_atom_moved_in_this_functional": true, "nearest_atoms_Å": {"Ru": [2.48, 2.49, 2.5, 2.53, 2.66, 2.67, 2.67], "Si": [2.88, 2.89, 2.92]}, "largest_move_of_a_host_atom_Å": 3.04, "the_cell's_moment_μB": 0, "highest_filled_orbital": {"eV": -0.07, "percent_on_the_guest": 1}, "lowest_empty_orbital": {"eV": 0.17, "percent_on_the_guest": 1}}, "+2": {"nearest_atoms_Å": {"Si": [2.42, 2.75, 2.84, 2.85, 2.87], "Ru": [2.43, 2.45, 2.47, 2.65, 2.66, 2.72, 2.73]}, "largest_move_of_a_host_atom_Å": 2.15, "the_cell's_moment_μB": 0, "highest_filled_orbital": {"eV": 0.06, "percent_on_the_guest": 3}, "lowest_empty_orbital": {"eV": 0.2, "percent_on_the_guest": 3}}}}, "HSE06": {"moments_and_shares": "Hirshfeld's and Voronoi's, in our DFT code", "by_charge": {"+4": {"is_settled": false, "nearest_atoms_Å": {"Ru": [2.47, 2.47, 2.48, 2.5, 2.67, 2.69, 2.69], "Si": [2.88, 2.91, 2.93]}, "largest_move_of_a_host_atom_Å": 3.03, "the_cell's_moment_μB": 0, "highest_filled_orbital": {"eV": -0.14, "percent_on_the_guest": 2}, "lowest_empty_orbital": {"eV": 0.63, "percent_on_the_guest": 2}}, "+3": {"is_settled": false, "nearest_atoms_Å": {"Ru": [2.49, 2.49, 2.49, 2.52, 2.67, 2.68, 2.69], "Si": [2.89, 2.89, 2.91, 2.91]}, "largest_move_of_a_host_atom_Å": 2.98, "the_cell's_moment_μB": 1, "moment_on_the_guest_μB": 0.03, "highest_filled_orbital": {"eV": 0.07, "percent_on_the_guest": 3}, "lowest_empty_orbital": {"eV": 0.68, "percent_on_the_guest": 2}}, "+2": {"is_settled": false, "nearest_atoms_Å": {"Si": [2.42, 2.76, 2.85, 2.86, 2.88], "Ru": [2.44, 2.45, 2.46, 2.63, 2.65, 2.72, 2.74]}, "largest_move_of_a_host_atom_Å": 2.17, "the_cell's_moment_μB": 0, "highest_filled_orbital": {"eV": 0.17, "percent_on_the_guest": 3}, "lowest_empty_orbital": {"eV": 0.63, "percent_on_the_guest": 4}}}}, "DD-RSH-CAM": {"moments_and_shares": "Hirshfeld's and Voronoi's, in our DFT code", "by_charge": {"+4": {"is_settled": false, "nearest_atoms_Å": {"Ru": [2.47, 2.48, 2.48, 2.51, 2.66, 2.67, 2.68], "Si": [2.88, 2.93]}, "largest_move_of_a_host_atom_Å": 3.03, "the_cell's_moment_μB": 0, "highest_filled_orbital": {"eV": -0.11, "percent_on_the_guest": 1}, "lowest_empty_orbital": {"eV": 0.35, "percent_on_the_guest": 1}}, "+3": {"is_settled": false, "nearest_atoms_Å": {"Ru": [2.48, 2.49, 2.49, 2.52, 2.66, 2.66, 2.67], "Si": [2.89, 2.89, 2.91, 2.91, 2.91]}, "largest_move_of_a_host_atom_Å": 2.99, "the_cell's_moment_μB": 1, "moment_on_the_guest_μB": 0.01, "highest_filled_orbital": {"eV": 0.05, "percent_on_the_guest": 2}, "lowest_empty_orbital": {"eV": 0.38, "percent_on_the_guest": 2}}, "+2": {"is_settled": false, "nearest_atoms_Å": {"Si": [2.43, 2.75, 2.85, 2.85, 2.87], "Ru": [2.43, 2.44, 2.46, 2.64, 2.66, 2.72, 2.73]}, "largest_move_of_a_host_atom_Å": 2.16, "the_cell's_moment_μB": 0, "highest_filled_orbital": {"eV": 0.07, "percent_on_the_guest": 3}, "lowest_empty_orbital": {"eV": 0.36, "percent_on_the_guest": 4}}}}}, "structure": {"host": {"relaxed_in": "r²SCAN", "relaxed_by": "our DFT code", "cell": {"a": 4.705}, "sites": [["Ru", "4a", 0.1206, 0.1206, 0.1206], ["Si", "4a", 0.4124, 0.4124, 0.4124]], "starting_structure": "a calculated one from the Materials Project"}, "defect_in_r²SCAN": {"supercell_vectors_Å": [[0.0, -4.705, -9.41], [-9.41, 0.0, 4.705], [-4.705, 9.41, 0.0]], "the_16_nearest_atoms_from_the_guest_by_charge_Å": {"+4": [["Ru", 2.27, -1.0, 0.1], ["Ru", 0.97, 0.12, -2.29], ["Ru", -1.35, 1.41, 1.56], ["Ru", -0.09, -2.31, -1.01], ["Ru", 1.0, 0.11, 2.46], ["Ru", -0.23, 2.47, -0.98], ["Ru", -2.44, -1.07, 0.09], ["Si", 2.31, 1.48, -0.85], ["Si", -1.45, -0.81, -2.37], ["Si", 0.84, -2.36, 1.46], ["Si", 0.86, 2.33, 1.51], ["Si", -1.51, -0.85, 2.35], ["Si", -2.77, 1.17, -0.12], ["Ru", 3.34, 1.35, 1.34], ["Ru", -1.35, -3.36, 1.36], ["Ru", -1.33, 1.36, -3.46]], "+2": [["Si", 2.06, 1.27, -0.03], ["Ru", -2.27, -0.86, 0.03], ["Ru", 0.14, -2.17, -1.13], ["Ru", -1.28, 1.57, 1.42], ["Ru", 1.24, 0.3, 2.32], ["Ru", 1.32, 0.34, -2.29], ["Ru", 0.06, 2.55, -0.96], ["Ru", 2.56, -0.97, 0.06], ["Si", -1.3, -0.72, 2.31], ["Si", -1.25, -0.75, -2.43], ["Si", -2.16, 1.62, -0.89], ["Si", 1.11, -2.22, 1.44], ["Si", 0.87, 2.6, 1.55], ["Ru", -1.1, -3.14, 1.26], ["Si", -2.07, -3.1, -0.96], ["Ru", -1.18, 1.44, -3.4]]}}}, "notes": {"on all the methods": ["Charges from +4 to +2 were calculated, in a supercell of 72 atoms whose images lie 10.5 Å apart. There, at one mean-value k-point, away from Γ, VASP relaxed 50 defect structures with PBEsol, and then, with r²SCAN, the best at each charge that the defect held. A relaxation stops, often at its first step in the second functional, once it is predicted to gain under 4 meV more in the first or 8 meV in the second (16 after its first step), and that gain is counted. One that runs out of steps may have up to 50 meV left. The size correction (after Kumagai and Oba) uses a static permittivity of 50. Across a direct gap of only 0.43 eV that permittivity may be too large, and so the correction too small. Of the structures in PBEsol, 36 began from random places, at charges of +4, +3 and +2, and 19 of these came to no usable end. Where PBEsol left other forms near the best there, the lowest few were relaxed in r²SCAN too. That stage, with its finds carried to nearby charges, lowered the first supercell's own state by 0.60 eV at +2. After all that, two more structures were supplied, since other runs of ours suggested a lower state or a further stable charge. At +4 and +3 there were two that we had reached by relaxations, at this charge or others, from a structure that our searches by DFT had found for another guest in this crystal. Each was relaxed in r²SCAN in the first supercell and, if it was sound there, in the larger one, which decides. That lowered r²SCAN's own state by 1.37 eV at +4 and 0.95 eV at +3. Each form that we had reached so was also tried in PBEsol at any nearby charge where it seemed promising, and only the best were supplied.", "But for what was supplied, only its likeliest places and some random ones were calculated, so a lower one may have been missed.", "A guest that takes a host atom's site, and leaves that atom between the others, can count as this defect too, but the search often misses such forms. The values aren't compared with those of the two as separate defects, which may cost less.", "Only the nearest neighbours are listed, so longer bonds may be left out.", "Every value leaves out spin–orbit coupling, which in r²SCAN narrows the host's gap by 0.07 eV (25%).", "The host was relaxed with its symmetry kept. On a coarser k-mesh that both codes took, VASP's gap with the supercell's PAW files differs from our DFT code's in HSE06 by −0.002 eV (−0.3%), and in DD-RSH-CAM by −0.002 eV (−0.4%).", "DD-RSH-CAM's share of exact exchange comes from the electronic permittivity in r²SCAN, and wasn't made self-consistent. Fitted to the screening in the random-phase approximation on r²SCAN's bands, its inverse range is 1.54 Å⁻¹.", "The search can still miss a lower structure. In 91 settled defects of a random sample, twelve further random starting structures at each charge that they held lowered the least energy at some Fermi level by over 0.1 eV in 11, in r²SCAN's first supercell. The median of those falls was 0.4 eV (17% of the gap), and the largest 1.9 eV. Counting unstable charges too, 27 of 424 states fell by over 0.1 eV. This record's values include no such further random structures.", "To scale any error here, 0.1 eV is 13% of this crystal's gap in HSE06. The tests and other runs of ours that the methods' notes cite mostly used earlier builds of the programs."], "on r²SCAN": ["Aligned by the mean electrostatic potential, HSE06's valence-band top lies 0.31 eV below r²SCAN's, and its conduction-band bottom 0.14 eV above r²SCAN's, whose gap is 0.29 eV with the supercell's settings. Unless it is said below, a deep level stays put while those edges move, so its depth changes by that edge's shift.", "With r²SCAN, VASP also relaxed the states that are stable or nearly so in a larger supercell, of 160 atoms whose images lie 14.1 Å apart, and corrected them likewise. That changed their energies by +0.10 eV at +4, +0.07 eV at +3 and +0.07 eV at +2. In that cell they and the perfect crystal were last relaxed with four k-points in place of one, which by itself changed their energies by up to 0.02 eV. The results include those changes, while the structures and the relaxation that follows a capture are the first cell's. Any other charge takes the change of the nearest one that was repeated. Counting from the valence-band top, the first cell alone gave (+4/+2) at 0.25 eV; (+2/+1) shallow, about 0.045 eV from the conduction-band bottom by a hydrogen-like model; (+1/0) shallow, about 0.011 eV from the conduction-band bottom by a hydrogen-like model. Not all of that is settled.", "The level (+4/+2) takes more than one electron at once, but there the charge +3 lies 0.02 eV higher, so near that a negative U isn't shown.", "At a charge of +4, it has 7 Ru at 2.48 to 2.67 Å and 6 Si at 2.88 to 3.01 Å, and one Si atom has moved 3.0 Å away from it. At a charge of +2, it has 5 Si at 2.42 to 2.87 Å and 7 Ru at 2.43 to 2.73 Å, and one Si atom has moved 2.1 Å away from it.", "From its element at 0 K, whatever else that would form, it costs 1.73 eV less.", "At a charge of +4 the defect can capture an electron from the conduction-band bottom, which frees 0.48 eV. Its luminescence isn't settled, since with the atoms held the charge of +3 didn't stay on the defect, so these numbers are only for information. The atoms then move, by 0.6 amu^½ Å in mass-weighted distance, and give 0.02 eV to phonons, so the emission peaks at 0.46 eV. They relax too little within the cell for the phonons' energy to be told from noise, but by a classical estimate the band is 0.07 eV wide at half its height at 300 K. As it came, that energy is 28 meV, for a Huang–Rhys factor of 0.6, which is only for information. The two states' parabolas cross 2.9 eV up, which is the classical barrier to capture without light. Any error in HSE06's gap passes into these energies. This capture is at the level (+4/+3), 0.26 eV above the valence-band top and 0.48 eV below the conduction-band bottom. That isn't among the levels above, since the state at a charge of +3 misses being stable by 0.02 eV where it comes nearest. In that state, with one unpaired electron, it has 7 Ru at 2.49 to 2.67 Å and 6 Si at 2.88 to 2.99 Å, and one Si atom has moved 3.0 Å away from it.", "Where Ti has a partly filled d or f shell, its levels are less sure, since r²SCAN misplaces such a shell. No run was made at a negative charge, since the search stops where PBEsol shows no level of the defect's own for more electrons, so such a state isn't ruled out. That near the valence-band top, and at so high a charge, (+4/+2) may not lie in the gap at all, given the error of the correction for the cell's size.", "No charge more negative than +2 was calculated. The defect may rearrange again to take more carriers, so which of those are stable isn't known.", "These numbers aren't settled, and are only for information. With the Fermi level at the valence-band top, the formation energy came out at 5.92 eV at a charge of +1 and 6.65 eV at 0. Counted from the valence-band top, the runs put the level (+2/+1) at 0.70 eV and the level (+1/0) at 0.73 eV.", "The level (+4/+2) lies inside r²SCAN's own valence band, and would leave the gap if it moved with that edge to HSE06's.", "The chemical potentials rest on energies at 0 K in r²SCAN, by our DFT code, of the elements, the host and any competing phases, each relaxed within its symmetry and searched for lower magnetic states in small cells. Those phases were picked from lists of known and predicted crystals by earlier calculations and learned potentials' estimates, so one may have been missed. Unmeasured cells that seem to be only the host with a little of the guest weren't counted.", "The potentials depend on a compound of which our lists have no measured structure. If it isn't really so stable, the defect would usually cost less.", "At a charge of +4 and +2 it has in effect taken one Si's site in the first supercell, so the atom without a site is the host's."], "on HSE06": ["Our DFT code then relaxed the perfect cell and five of the defect's structures in HSE06, on the same lattice. The perfect cell's atoms moved by up to 0.02 Å, which gained 0.09 eV, and the defect's structures were given the same moves beforehand. The valence-band top and the gap of 0.74 eV are HSE06's by our DFT code for the crystal's own cell, whose atoms were relaxed likewise, but on a k-mesh and with its symmetry kept. That hardly changed the gap.", "The study in r²SCAN has these doubts. No charge more negative than +2 was calculated. The defect may rearrange again to take more carriers, so which of those are stable isn't known. The hybrid started only from what was supplied, and from that study's structures, so a level beside a charge of +1 and 0 isn't settled here either.", "At each structure's end our DFT code searched for a lower electronic state, with the net spin free. The atoms were held in that search, so it can miss a state that is lower only once they have moved. For the states that count it found none more than 0.03 eV lower.", "Last, this hybrid relaxed the defect straight from each supplied structure. At +4 and +3 that gave the state that counts, whose gain on relaxing is from there.", "With r²SCAN, VASP also relaxed the states that are stable or nearly so in a larger supercell, of 160 atoms whose images lie 14.1 Å apart, and corrected them likewise. That changed their energies by +0.10 eV at +4, +0.07 eV at +3 and +0.07 eV at +2. In that cell they and the perfect crystal were last relaxed with four k-points in place of one, which by itself changed their energies by up to 0.02 eV. HSE06 wasn't run in that cell, and its energies at those charges are given the same changes. Any other charge takes the change of the nearest one that was repeated.", "As the Fermi level rises through the gap, the defect's charge seems to go from +4 to +3, then +2, then +1, then 0. (+4/+3) lies 0.16 eV above the valence-band top and 0.58 eV below the conduction-band bottom. (+3/+2) lies 0.34 eV above the valence-band top and 0.40 eV below the conduction-band bottom. (+2/+1) is shallow: no supercell had that charge, and a hydrogen-like model with a calculated band mass of 2 free-electron masses binds it by roughly 0.045 eV. (+1/0) is shallow: no supercell had that charge, and a hydrogen-like model with a calculated band mass of 2 free-electron masses binds it by roughly 0.011 eV. No negative state was found to be stable in the gap.", "Counting from the valence-band top, the study from r²SCAN's energies, in the same gap, has (+4/+2) at 0.24 eV; (+2/+1) shallow, about 0.045 eV from the conduction-band bottom by a hydrogen-like model; (+1/0) shallow, about 0.011 eV from the conduction-band bottom by a hydrogen-like model. Not all of that study's levels are settled.", "At a charge of +4, it has 7 Ru at 2.47 to 2.69 Å and 6 Si at 2.88 to 3.00 Å, and one Si atom has moved 3.0 Å away from it. At a charge of +3, with one unpaired electron and 54% of the atoms' spin on three Ru, it has 7 Ru at 2.49 to 2.69 Å and 6 Si at 2.89 to 2.93 Å, and one Si atom has moved 3.0 Å away from it. At a charge of +2, it has 5 Si at 2.42 to 2.88 Å and 7 Ru at 2.44 to 2.74 Å, and one Si atom has moved 2.2 Å away from it.", "The defect's own relaxation in HSE06 gained 0.04 eV at +4, 0.06 eV at +3 and 0.06 eV at +2.", "At a charge of +3 the defect can capture an electron from the conduction-band bottom, which frees 0.40 eV. The atoms then rearrange, by 18.8 amu^½ Å in mass-weighted distance. An atom moves by 1.5 Å or more, even to the nearest copy of the final structure. Any error in HSE06's gap passes into these energies. So this capture's relaxation may include a step from one well to another, which one pair of parabolas doesn't describe, and no phonon energy, Huang–Rhys factor, barrier or width is given. With the atoms held, the captured electron's level lies near its band as the supercell's own run has that, which needn't be at the edge from which these energies count. So it may be mixed with that band's states, which would weaken the forces, and the relaxation energy, the phonons' energy, the Huang–Rhys factor, the barrier and any emission aren't settled. This isn't the light of a transition within Ti's own d or f shells, which wasn't calculated. This hybrid's light, as it's calculated here, wasn't checked against measurement. This capture's relaxation rests on one k-point in the first supercell, and has no usable check on more. ", "Where Ti has a partly filled d or f shell, its levels are less sure, since its starting structures and spins come mostly from semilocal functionals, and a hybrid too can misplace such a shell. No run was made at a charge of +1 and 0, so a deeper state there isn't ruled out. No run was made at a negative charge, since the search stops where PBEsol shows no level of the defect's own for more electrons, so such a state isn't ruled out. That near the valence-band top, and at so high a charge, (+4/+3) may not lie in the gap at all, given the error of the correction for the cell's size.", "The charge +3 is stable by only 0.09 eV, which is within this method's error, so it may not be stable at all.", "At a charge of +4, +3 and +2 it has in effect taken one Si's site in the first supercell, so the atom without a site is the host's."], "on DD-RSH-CAM": ["Our DFT code then relaxed the perfect cell and six of the defect's structures in DD-RSH-CAM, on the same lattice. The perfect cell's atoms moved by up to 0.01 Å, which gained 0.03 eV, and the defect's structures were given the same moves beforehand. The valence-band top and the gap of 0.47 eV are DD-RSH-CAM's by our DFT code for the crystal's own cell, whose atoms were relaxed likewise, but on a k-mesh and with its symmetry kept. That hardly changed the gap. DD-RSH-CAM's share of exact exchange falls from 100% at short range to 3% at long range, which is the inverse of the crystal's electronic permittivity, and is half way between at 0.3 Å. Where a band edge is made of d levels whose shell isn't full, DD-RSH-CAM's gap can be far too wide: by 1 to 3 eV in the monoxides from MnO to NiO (Liu et al., 2020, J. Phys.: Condens. Matter 32, 015502). In our tests it is 0.7 eV too wide in TiO₂, whose shell is empty, and in LiCoO₂, whose cobalt has no moment, it is 6.5 eV where HSE06 gives 4.2.", "The study in r²SCAN has these doubts. No charge more negative than +2 was calculated. The defect may rearrange again to take more carriers, so which of those are stable isn't known. The hybrid started only from what was supplied, and from that study's structures and what those became in the other hybrid, so a level beside a charge of +1 and 0 isn't settled here either.", "At each structure's end our DFT code searched for a lower electronic state, with the net spin free. The atoms were held in that search, so it can miss a state that is lower only once they have moved. For the states that count it found none more than 0.03 eV lower.", "At a charge of +3 the defect was also relaxed from the structure and spin that it has in HSE06, which gave a lower state than it had until then. Last, this hybrid relaxed the defect straight from each supplied structure. At +4 and +3 that gave the state that counts, whose gain on relaxing is from there.", "With r²SCAN, VASP also relaxed the states that are stable or nearly so in a larger supercell, of 160 atoms whose images lie 14.1 Å apart, and corrected them likewise. That changed their energies by +0.10 eV at +4, +0.07 eV at +3 and +0.07 eV at +2. In that cell they and the perfect crystal were last relaxed with four k-points in place of one, which by itself changed their energies by up to 0.02 eV. DD-RSH-CAM wasn't run in that cell, and its energies at those charges are given the same changes. Any other charge takes the change of the nearest one that was repeated.", "As the Fermi level rises through the gap, the defect's charge seems to go from +4 to +3, then +2, then +1, then 0. (+4/+3) lies 0.01 eV above the valence-band top and 0.46 eV below the conduction-band bottom. (+3/+2) lies 0.10 eV above the valence-band top and 0.36 eV below the conduction-band bottom. (+2/+1) is shallow: no supercell had that charge, and a hydrogen-like model with a calculated band mass of 2 free-electron masses binds it by roughly 0.045 eV. (+1/0) is shallow: no supercell had that charge, and a hydrogen-like model with a calculated band mass of 2 free-electron masses binds it by roughly 0.011 eV. No negative state was found to be stable in the gap.", "Counting from the valence-band top, the study from r²SCAN's energies, in HSE06's gap of 0.7 eV, has (+4/+2) at 0.24 eV; (+2/+1) shallow, about 0.045 eV from the conduction-band bottom by a hydrogen-like model; (+1/0) shallow, about 0.011 eV from the conduction-band bottom by a hydrogen-like model. That puts (+4/+2) 0.50 eV below HSE06's conduction-band bottom. Not all of that study's levels are settled.", "At a charge of +4, it has 7 Ru at 2.47 to 2.68 Å and 6 Si at 2.88 to 3.00 Å, and one Si atom has moved 3.0 Å away from it. At a charge of +3, with one unpaired electron and 55% of the atoms' spin on five Ru, it has 7 Ru at 2.48 to 2.67 Å and 6 Si at 2.89 to 2.96 Å, and one Si atom has moved 3.0 Å away from it. At a charge of +2, it has 7 Ru at 2.43 to 2.73 Å and 5 Si at 2.43 to 2.87 Å, and one Si atom has moved 2.2 Å away from it.", "The defect's own relaxation in DD-RSH-CAM gained 0.02 eV at +4, 0.03 eV at +3 and 0.03 eV at +2.", "Where Ti has a partly filled d or f shell, its levels are less sure, since its starting structures and spins come mostly from semilocal functionals, and a hybrid too can misplace such a shell. No run was made at a charge of +1 and 0, so a deeper state there isn't ruled out. No run was made at a negative charge, since the search stops where PBEsol shows no level of the defect's own for more electrons, so such a state isn't ruled out. That near the valence-band top, and at so high a charge, (+4/+3) and (+3/+2) may not lie in the gap at all, given the error of the correction for the cell's size.", "The charge +3 is stable by only 0.05 eV, which is within this method's error, so it may not be stable at all.", "At a charge of +4, +3 and +2 it has in effect taken one Si's site in the first supercell, so the atom without a site is the host's."]}, "run_times": ["HSE06 single point, with a search for lower states, in our DFT code (72 atoms): 328 s on 8 vCPUs (AMD EPYC).", "HSE06 relaxation, with a search for lower states, in our DFT code, 5 runs (72 to 73 atoms): 187 to 2,212 s each on 8 vCPUs (AMD EPYC, Intel Xeon).", "HSE06 band edges of the host in our DFT code (8 atoms): 9 s on 16 vCPUs (AMD EPYC).", "HSE06 relaxation of the host's own cell in our DFT code (8 atoms): 15 s on 8 vCPUs (AMD EPYC).", "HSE06 band edges of the host in our DFT code (8 atoms): 16 s on 8 vCPUs (Intel Xeon).", "DD-RSH-CAM single point, with a search for lower states, in our DFT code (72 atoms): 441 s on 8 vCPUs (AMD EPYC).", "DD-RSH-CAM relaxation, with a search for lower states, in our DFT code, 6 runs (72 to 73 atoms): 166 to 3,143 s each on 8 vCPUs (AMD EPYC, Intel Xeon).", "DD-RSH-CAM band edges of the host in our DFT code (8 atoms): 11 s on 16 vCPUs (AMD EPYC).", "DD-RSH-CAM relaxation of the host's own cell in our DFT code (8 atoms): 20 s on 8 vCPUs (AMD EPYC).", "DD-RSH-CAM band edges of the host in our DFT code (8 atoms): 23 s on 8 vCPUs (AMD EPYC).", "HSE06 relaxation, with a search for lower states, in our DFT code, 3 runs (73 atoms): 18 to 43 s each on one H100.", "HSE06 single point, with a search for lower states, in our DFT code (73 atoms): 10 s on one H100.", "DD-RSH-CAM relaxation, with a search for lower states, in our DFT code, 2 runs (73 atoms): 38 to 42 s each on one H100.", "HSE06 single point of a reference in our DFT code (2 atoms): 41 s on 8 vCPUs (AMD EPYC).", "r²SCAN single point, with a search for lower states, in our DFT code, 3 runs (72 to 73 atoms): 104 to 452 s each on 8 vCPUs (AMD EPYC, AMD EPYC 9755, Intel Xeon).", "r²SCAN single point of a reference in our DFT code (2 atoms): 6 s on 8 vCPUs (AMD EPYC)."]}